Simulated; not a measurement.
{"formula": "Sb2Se3", "space_group": "Pnma", "property": "the band gap in LAK, TASK, mTASK or HLE17, semilocal stand-ins for a hybrid", "method": {"name": "a meta-GGA made for gaps, starting from the crystal as relaxed in r²SCAN+rVV10", "program": "VASP 6.6.1", "settings": {"functional": "TASK"}, "run_in": "TASK", "in_general": "Each meta-GGA is self-consistent on the ground state's structure and magnetic order, without spin–orbit coupling. Against measured gaps, our mean signed errors for s–p semiconductors and for insulators over 4.5 eV were: TASK +0.1 and −0.5 eV, mTASK +0.4 and +0.5, LAK −0.2 and −2.4, HLE17 −0.3 and −1.7, and r²SCAN −0.6 and −2.5. All were low for oxides with empty d shells, and TASK averaged −0.7 in oxides and fluorides. VASP gives the levels, and our own scripts find the band edges. Any check in GPAW calls Libxc through a wrapper of our own for LAK and HLE17, and makes some of its PAW files afresh."}, "structure": {"cell": {"a": 12.01, "b": 3.989, "c": 11.599}, "sites": [["Sb", "4c", 0.0302, 0.25, 0.1708], ["Sb", "4c", 0.3551, 0.25, 0.9615], ["Se", "4c", 0.053, 0.25, 0.6287], ["Se", "4c", 0.2105, 0.25, 0.306], ["Se", "4c", 0.372, 0.25, 0.5541]], "relaxed_in": "r²SCAN+rVV10", "starting_structure": "a measured one from the Crystallography Open Database"}, "values": {"band_gap_in_TASK_in_eV": 1.56, "excess_of_the_least_direct_gap_over_the_band_gap_in_TASK_in_eV": 0.08}, "notes_on_the_results": {"notes": ["Band gap in TASK, by VASP, on the structure that r²SCAN+rVV10 gave: 1.56 eV, indirect, from a point near k = (0, 0, 0.17) to a point near k = (0.34, 0, 0.39). At their nearest, the two edges' k-points lie 0.21 Å⁻¹ apart. The least direct gap is 1.64 eV, at a point near k = (0, 0, 0.22). Here k is in the reciprocal axes of the conventional cell.", "Band gap in r²SCAN+rVV10 itself, by our DFT code in the ground state: 1.11 eV, indirect, from a point near k = (0, 0, 0.18) to a point near k = (0, 0, 0.33)."]}, "run_times": {"this_calculation": ["VASP, TASK ground state and band-edge search (20 atoms, 20 k-points): 16 min on 16 vCPUs (AMD EPYC)."]}}